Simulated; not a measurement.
{"formula": "BaAu2SnSe4", "space_group": "C222_1", "property": "electric field gradients and quadrupole couplings", "method": {"name": "r²SCAN+rVV10", "program": "dft", "known_error": "These runs use's own PAW data, which differ from the ground state's."}, "notes": ["The gradients are for atoms at rest. Vzz is the tensor's principal value of largest size. A coupling is the size of eQVzz/h, for the isotope's tabulated quadrupole moment Q (Stone, IAEA, INDC(NDS)-0833, 2021). A site's number counts its element's sites in the structure's order.", "Spin–orbit coupling is left out, which can move the gradients at and beside Au and Sn. In our tests it moved some heavy elements' by next to nothing, and Bi's in Bi₂Se₃ by over half."], "caution": "Some of these results are doubtful; see the notes after them.", "values": {"sites": {"Ba": {"Vzz_1e21_V_per_m2": 4.32, "asymmetry": 0.26, "isotope": "137Ba", "quadrupole_coupling_size_MHz": 24.7, "highest_NQR_line_MHz": 12.5}, "Au": {"Vzz_1e21_V_per_m2": -41.2, "asymmetry": 0.2, "Vzz_axis": "towards a neighbouring Se", "isotope": "197Au", "quadrupole_coupling_size_MHz": 545, "highest_NQR_line_MHz": 274}, "Sn": {"Vzz_1e21_V_per_m2": -1.29, "asymmetry": 0.99}, "Se1": {"Vzz_1e21_V_per_m2": -28.0, "asymmetry": 0.72}, "Se2": {"Vzz_1e21_V_per_m2": -28.3, "asymmetry": 0.97}}}, "structure": {"cell": {"a": 6.977, "b": 11.392, "c": 11.334}, "sites": [["Ba", "4b", 0, 0.2214, 0.25], ["Au", "8c", 0.012, 0.0907, 0.5936], ["Sn", "4a", 0.4893, 0, 0], ["Se", "8c", 0.2081, 0.3185, 0.9999], ["Se", "8c", 0.2221, 0.4871, 0.3144]], "relaxed_in": "r²SCAN+rVV10", "starting_structure": "a guess, made by putting other elements into another crystal's structure, and relaxing or resizing it with learned potentials"}, "ground_state": {"method": "r²SCAN+rVV10", "program": "dft", "energy_above_hull_meV_per_atom": 0, "magnetic_order": "none"}, "notes_on_the_results": {"notes": ["By Löwdin's projections in the DFT code, Au's d orbitals hold 9.71 electrons, and dxy + dx²−y² − (dxz + dyz)/2 − dz² is +0.19, with z along the axis of Vzz. These counts move charge from anions to cations, so they compare only between sites with like neighbours, and to about 0.03 electron. A positive imbalance makes Vzz more positive, but uneven p orbitals, which aren't counted, often outweigh it.", "The gradient at Au is less sure than the known error says. Those of linear gold(I) were 11 to 38% too small, and those of square-planar gold(III) up to 1.9 mm/s off, most of all where the measured one is near zero.", "Where the asymmetry is near 1, Vzz's sign and axis say little.", "The remaining notes are on the crystal's structure and ground state.", "Learned potentials relaxed some other structures of this formula and put them higher, and DFT didn't calculate them, so one may still be lower.", "At its size, the gap in r²SCAN+rVV10 is typically 20 to 40% too narrow, by our tests, and can be under half the real one."]}, "run_times": {"this_property": ["r²SCAN+rVV10 single point with electric field gradients (16 atoms, 96 k-points): 26 s on 4 vCPUs (Intel Xeon).", "r²SCAN+rVV10 single point (16 atoms, 96 k-points): 25 s on 16 vCPUs (AMD EPYC).", "Together these used 8.4 vCPU-minutes."]}}